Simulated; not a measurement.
{"formula": "Mn9Fe2N8", "space_group": "C2/m", "property": "band gap", "method": {"name": "HSE06, without phonons or spin–orbit coupling", "program": "dft", "known_error": "In our tests HSE06 left no gap in two magnets that are measured to have one of about 1 eV or more."}, "notes": ["The calculation keeps the crystal's symmetry, so it could miss a gap that needs orbitals or charges to order, or atoms to pair.", "The remaining notes are on the crystal's structure and ground state.", "r²SCAN can give a metal moments that are too large, or that the real one lacks, and can choose the wrong order.", "r²SCAN's large moments on Mn made several metals' volumes over 5% too large in our tests.", "r²SCAN puts the magnetic metals Cr, Fe and Co too low in energy beside many of their compounds, so this crystal's energy above the hull may be too high."], "structure": {"cell": {"a": 14.642, "b": 4.161, "c": 6.494, "beta": 105.73}, "sites": [["Mn", "2a", 0, 0, 0], ["Mn", "4i", 0.0986, 0, 0.4694], ["Mn", "4i", 0.1801, 0, 0.919], ["Mn", "4i", 0.3511, 0, 0.7943], ["Mn", "4i", 0.4553, 0, 0.277], ["Fe", "4i", 0.2737, 0, 0.341], ["N", "4i", 0.0452, 0, 0.7345], ["N", "4i", 0.1367, 0, 0.1893], ["N", "4i", 0.3179, 0, 0.0809], ["N", "4i", 0.4011, 0, 0.5403]], "relaxed_in": "r²SCAN", "starting_structure": "a calculated one from the Materials Project"}, "values": {"band_gap_eV": 0.0}, "ground_state": {"method": "r²SCAN", "program": "dft", "energy_above_hull_meV_per_atom": 59, "band_gap_eV": 0.0, "magnetic_order": "antiferromagnetic"}, "run_times": {"this_property": ["HSE06 single point with band energies, 2 runs (38 atoms, 60 k-points, bands at 9 k-points, spin-polarised): 3.4 to 5.1 min each on 32 vCPUs (Intel Xeon).", "PBEsol+U single point, 2 runs (38 atoms, 10 k-points, spin-polarised): 20 to 21 s each on 4 vCPUs (Intel Xeon).", "PBEsol+U search for the lowest filling of the orbitals (38 atoms, 10 k-points, spin-polarised, light settings): 88 s on 16 vCPUs (Intel Xeon).", "Together these used 4.9 vCPU-hours."]}}